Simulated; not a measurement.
{"material": "Pmmn Cu₃Sn(100) on Pm-3m ScRh₃(111)", "family": "joints between two conductors", "design": {"substrate": "ScRh3", "film": "Cu3Sn", "fit": 1}, "method": "One abrupt interface between two stoichiometric slabs in vacuum, at 0 K, with the film strained to the substrate. Indices are on the axes of each space group's standard setting. Each crystal was relaxed beforehand in r²SCAN+rVV10 in VASP. The learned potential PET-MAD ranked its faces and endings, and with D3 chose the arrangement, and but for magnetic metals and some other magnets set the film's thinning and inner displacements and each slab's far face, which DFT holds as they are. r²SCAN+rVV10 in our DFT code (PAW, 480 eV, dipole correction) relaxed up to 6 Å on each side of the interface, and the same atoms of each slab alone, for up to three pairs of endings. The values are those of the pair with the highest work of separation less the cost of its two cuts, which is the potential's less what the bare slabs gain in DFT.", "check_against_measurements": {"summary": "The works were compared with published values for 30 pairs. The 6 pairs of solid elements, whose values rest on estimated surface energies, were 0.27 J/m² off (root mean square), but the 24 of a metal on a carbide, nitride or boride, mostly measured as liquid drops and then raised by 28% (the median by which the solid metals' calculated surface energies exceed their liquids' measured surface tensions), were 1.3 J/m² too high on average, and their differences hardly beat predicting none (1.15 against 1.26 J/m²). The work functions of 41 faces, nearly all of elements, were 0.31 eV off, and 0.11 eV too low on average. Works between other compounds, and the distance, are unchecked. About a fifth of the library was added after this comparison: most of its magnets, ordered alloys and semimetals, every crystal of over 24 atoms, and those with Pr, Nd or a noble gas.", "properties": {"work of separation": {"bar": "missed, with an error in a change of 1.18 J/m², against a bar of 0.45 and 1.44 for predicting no change", "least_change_taken_as_resolved": "1.45 J/m²"}, "contact potential": {"bar": "missed, with an error in a change of 0.41 eV, against a bar of 0.30 and 0.82 for predicting no change", "least_change_taken_as_resolved": "0.45 eV"}}}, "warnings": ["Nothing tests how far the two crystals would react in time, or whether this interface could be grown. Other faces, endings or oxygen contents can give very different values."], "substrate": {"formula": "ScRh3", "space_group": "Pm-3m", "lattice_lengths_A": [3.891, 3.891, 3.891], "face": "(111)", "cells_in_the_ending": 1, "outer_planes_before_relaxing": "ScRh₃, ScRh₃ at 2.2 Å", "on_the_relaxed_bare_face": "each element's outermost atom lies at a depth of 0.0 Å for Sc and 0.1 Å for Rh", "bare_work_function_eV": 4.33}, "film": {"formula": "Cu3Sn", "space_group": "Pmmn", "lattice_lengths_A": [4.282, 5.459, 4.757], "face": "(100)", "cells_in_the_ending": 1, "outer_planes_before_relaxing": "Cu₃Sn, Cu₃Sn at 2.1 Å", "on_the_relaxed_bare_face": "each element's outermost atom lies at a depth of 0.0 Å for Sn and 0.3 Å for Cu", "note": "The lattice lengths are the unstrained crystal's, and the bare levels the strained film's.", "bare_work_function_eV": 4.76}, "fit": "2 cells of Cu₃Sn(100) on 2 of ScRh₃(111), with [010] along [10-1], in 52.4 Å² and 96 atoms; the film is strained by +0.8% and +0.2% in the plane and −0.2% along its normal", "values": {"work_of_separation_J_per_m2": 3.56, "shortest_distance_across_A": 2.62, "contact_potential_eV": 0.43}, "standard_errors": {}, "definitions": {"work_of_separation_J_per_m2": "The energy to part the interface into two relaxed slabs, with the film still strained.", "shortest_distance_across_A": "The shortest distance between an atom of the substrate and one of the film.", "contact_potential_eV": "The film's work function less the substrate's, on the bare faces that join."}, "search": ["the learned potential PET-MAD, with D3's dispersion, relaxed 32 placings, and has a work of separation of 3.81 J/m² for this one", "ScRh₃ ends, before relaxing and in one cell of its face, in ScRh₃, ScRh₃ at 2.2 Å", "Cu₃Sn ends, before relaxing and in one cell of its face, in Cu₃Sn, Cu₃Sn at 2.1 Å"], "other_endings": [], "bonding": "shortest distance across 2.62 Å (Cu–Rh, the film's atom first); contacts within 1.17 times their covalent radii and 0.7 Å of both atoms' shortest: Cu–Rh 24.8 per nm² at 2.62–2.70 Å, Sn–Rh 9.5 per nm² at 2.66–2.71 Å, Cu–Sc 9.5 per nm² at 2.80–2.92 Å, Sn–Sc 1.9 per nm² at 2.96 Å", "structure": {"cell_A": [[5.503, 0.0, 0.0], [0.0, 9.531, 0.0], [0.0, 0.0, 38.4]], "symbols": "Sc Rh Rh Rh Sc Rh Rh Rh Sc Rh Rh Rh Sc Rh Rh Rh Sc Rh Rh Rh Sc Rh Rh Rh Sc Rh Rh Rh Sc Rh Rh Rh Sc Rh Rh Rh Sc Rh Rh Rh Sc Rh Rh Rh Sc Rh Rh Rh Cu Cu Cu Sn Cu Cu Cu Sn Cu Cu Cu Sn Cu Cu Cu Sn Cu Cu Cu Sn Cu Cu Cu Sn Cu Cu Cu Sn Cu Cu Cu Sn Cu Cu Cu Sn Cu Cu Cu Sn Cu Cu Cu Sn Cu Cu Cu Sn", "substrate_atoms": 48, "positions_from_the_learned_potential_A": [[2.75, 1.59, 7.08], [4.13, 3.97, 7.16], [0.0, 1.6, 7.16], [1.37, 3.97, 7.16], [5.5, 3.18, 9.35], [4.11, 0.8, 9.32], [2.75, 3.16, 9.32], [1.39, 0.8, 9.32], [5.5, 0.0, 11.56], [1.38, 2.38, 11.56], [2.75, 0.0, 11.56], [4.13, 2.38, 11.56], [2.75, 1.59, 13.8], [4.13, 3.97, 13.81], [5.5, 1.58, 13.81], [1.37, 3.97, 13.8], [5.5, 3.18, 16.03], [4.12, 0.8, 16.06], [2.75, 3.16, 16.04], [1.38, 0.8, 16.05], [5.5, 9.5, 18.2], [1.37, 2.38, 18.31], [2.75, 0.05, 18.34], [4.13, 2.38, 18.31], [0.0, 6.36, 7.08], [1.38, 8.74, 7.16], [2.75, 6.36, 7.16], [4.12, 8.73, 7.16], [2.75, 7.95, 9.35], [1.36, 5.57, 9.32], [5.5, 7.93, 9.32], [4.14, 5.57, 9.32], [2.75, 4.77, 11.56], [4.13, 7.15, 11.56], [0.0, 4.77, 11.56], [1.38, 7.15, 11.56], [5.5, 6.36, 13.78], [1.38, 8.73, 13.81], [2.75, 6.35, 13.82], [4.12, 8.74, 13.81], [2.75, 7.95, 16.08], [1.36, 5.56, 16.02], [5.5, 7.94, 16.03], [4.14, 5.56, 16.02], [2.75, 4.81, 18.12], [4.17, 7.1, 18.3], [5.5, 4.74, 18.31], [1.33, 7.1, 18.3], [2.75, 4.87, 30.98], [4.18, 7.05, 30.99], [1.31, 7.05, 30.99], [5.5, 4.68, 31.32], [5.5, 7.8, 28.93], [4.18, 5.51, 28.95], [1.31, 5.51, 28.95], [2.75, 7.89, 28.94], [2.75, 4.88, 26.84], [4.15, 7.03, 26.82], [1.35, 7.03, 26.82], [5.5, 4.66, 26.78], [5.5, 7.71, 24.69], [4.09, 5.55, 24.7], [1.41, 5.55, 24.7], [2.75, 7.92, 24.72], [2.75, 4.88, 22.58], [4.12, 7.04, 22.58], [1.37, 7.04, 22.58], [5.5, 4.67, 22.62], [5.5, 7.75, 20.49], [4.18, 5.51, 20.47], [1.31, 5.51, 20.47], [2.75, 7.91, 20.41], [2.75, 0.1, 30.98], [4.18, 2.29, 30.99], [1.31, 2.28, 30.99], [5.5, 9.44, 31.32], [5.5, 3.04, 28.93], [4.18, 0.75, 28.95], [1.31, 0.75, 28.95], [2.75, 3.13, 28.94], [2.75, 0.11, 26.84], [4.15, 2.27, 26.82], [1.35, 2.26, 26.82], [5.5, 9.43, 26.78], [5.5, 2.94, 24.71], [4.09, 0.77, 24.7], [1.4, 0.77, 24.7], [2.75, 3.16, 24.71], [2.75, 0.09, 22.58], [4.16, 2.26, 22.62], [1.34, 2.26, 22.62], [5.5, 9.42, 22.58], [0.0, 3.07, 20.44], [4.15, 0.8, 20.5], [1.35, 0.8, 20.5], [2.75, 3.12, 20.53]], "relaxed_positions_A": [[2.75, 1.59, 7.08], [4.13, 3.97, 7.16], [0.0, 1.6, 7.16], [1.37, 3.97, 7.16], [5.5, 3.18, 9.35], [4.11, 0.8, 9.32], [2.75, 3.16, 9.32], [1.39, 0.8, 9.32], [5.5, 0.0, 11.56], [1.38, 2.38, 11.56], [2.75, 0.0, 11.56], [4.13, 2.38, 11.56], [2.75, 1.58, 13.81], [4.14, 3.96, 13.81], [5.5, 1.6, 13.82], [1.37, 3.96, 13.81], [5.5, 3.18, 16.06], [4.13, 0.8, 16.04], [2.75, 3.17, 16.03], [1.37, 0.8, 16.04], [5.5, 9.51, 18.19], [1.36, 2.38, 18.31], [2.75, 0.07, 18.33], [4.14, 2.38, 18.31], [0.0, 6.36, 7.08], [1.38, 8.74, 7.16], [2.75, 6.36, 7.16], [4.12, 8.73, 7.16], [2.75, 7.95, 9.35], [1.36, 5.57, 9.32], [5.5, 7.93, 9.32], [4.14, 5.57, 9.32], [2.75, 4.77, 11.56], [4.13, 7.15, 11.56], [0.0, 4.77, 11.56], [1.38, 7.15, 11.56], [5.5, 6.36, 13.79], [1.39, 8.73, 13.82], [2.75, 6.37, 13.83], [4.11, 8.73, 13.82], [2.75, 7.95, 16.14], [1.36, 5.56, 16.02], [5.5, 7.95, 16.02], [4.14, 5.56, 16.02], [2.75, 4.81, 18.09], [4.18, 7.1, 18.3], [5.5, 4.73, 18.31], [1.32, 7.1, 18.3], [2.75, 4.86, 31.06], [4.18, 7.04, 31.07], [1.31, 7.04, 31.07], [5.5, 4.67, 31.4], [5.5, 7.8, 29.01], [4.19, 5.51, 29.02], [1.32, 5.51, 29.03], [2.75, 7.88, 29.02], [2.75, 4.87, 26.92], [4.15, 7.02, 26.9], [1.35, 7.02, 26.9], [5.5, 4.65, 26.86], [5.5, 7.7, 24.74], [4.09, 5.56, 24.76], [1.41, 5.56, 24.76], [2.75, 7.93, 24.78], [2.75, 4.86, 22.61], [4.11, 7.04, 22.6], [1.39, 7.04, 22.6], [5.5, 4.66, 22.65], [5.5, 7.74, 20.52], [4.19, 5.51, 20.48], [1.31, 5.51, 20.48], [2.75, 7.91, 20.39], [2.75, 0.09, 31.06], [4.18, 2.28, 31.07], [1.31, 2.27, 31.07], [5.5, 9.44, 31.4], [5.5, 3.03, 29.01], [4.19, 0.74, 29.02], [1.32, 0.74, 29.03], [2.75, 3.12, 29.02], [2.75, 0.1, 26.92], [4.15, 2.26, 26.9], [1.35, 2.26, 26.9], [5.5, 9.42, 26.86], [5.5, 2.92, 24.77], [4.09, 0.77, 24.75], [1.41, 0.77, 24.75], [2.75, 3.17, 24.77], [2.75, 0.06, 22.6], [4.14, 2.26, 22.64], [1.36, 2.26, 22.64], [5.5, 9.43, 22.61], [-0.0, 3.07, 20.43], [4.16, 0.8, 20.5], [1.34, 0.8, 20.5], [2.75, 3.12, 20.52]], "largest_force_eV_per_A": 0.023}, "run_times": ["structure search with the learned potential PET-MAD and D3 (96 atoms): 159 s on 16 vCPUs (AMD EPYC).", "r²SCAN+rVV10 relaxation of a slab in our DFT code, 3 runs (48 to 96 atoms): 65 to 299 s each on 16 vCPUs (AMD EPYC).", "r²SCAN+rVV10 single point of a slab in our DFT code, 3 runs (48 to 96 atoms): 62 to 241 s each on 16 vCPUs (AMD EPYC)."]}